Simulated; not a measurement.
{"formula": "BaCu3Zn2", "space_group": "Cmcm", "property": "Bader charges", "method": {"name": "r²SCAN, with Bader's analysis of the density", "program": "our DFT code", "known_error": "In our tests on over 100 crystals, our DFT code's and VASP's mean charges of an element differed by 0.01 e in the median, and by about 0.3 e at most, in perchlorates, where our DFT code's match a calculation with all the electrons."}, "notes": ["Sites are numbered by element in the order of the structure's list, and are given only where an element's atoms differ by 0.05 e or more.", "A Bader charge is not an oxidation state: in a salt it's usually smaller, and in an alloy it also counts how the atoms share the space.", "Our own script averages the atoms' charges, and gives any maximum of the density on a bond between two like atoms of a non-metal or metalloid to those atoms.", "Electrons between the atoms, as in an electride, count as an atom's unless the density has a maximum there."], "values": {"mean_charges_e": {"Ba": 1.19, "Cu": -0.37, "Zn": -0.04}, "charges_of_unlike_sites_e": {"Cu1": -0.33, "Cu2": -0.39}, "mean_basin_volumes_Å3": {"Ba": 26.4, "Cu": 17.2, "Zn": 15.6}}, "structure": {"cell": {"a": 10.361, "b": 8.176, "c": 5.155}, "sites": [["Ba", "4c", 0, 0.1743, 0.25], ["Cu", "4c", 0, 0.5783, 0.25], ["Cu", "8g", 0.1976, 0.7643, 0.25], ["Zn", "8e", 0.2963, 0, 0]], "relaxed_in": "r²SCAN", "starting_structure": "a calculated one from the Alexandria database"}, "ground_state": {"method": "r²SCAN", "program": "our DFT code", "energy_above_hull_meV_per_atom": 3, "magnetic_order": "none"}, "run_times": {"this_property": ["Our DFT code, r²SCAN single point with Bader charges (12 atoms, 448 k-points): 21 s on 16 vCPUs (AMD EPYC)."]}}